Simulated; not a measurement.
{"formula": "Tl2InNpI6", "space_group": "R3", "property": "Mössbauer parameters", "of": {"nucleus": "237Np"}, "method": {"name": "r²SCAN", "program": "dft", "known_error": "In our tests its isomer shifts missed 6 measured ones by 6 mm/s on average, of a range of 92."}, "notes": ["The parameters are for atoms at rest. They are calculated with harder PAW data than usual. Velocities are for the γ ray of 59.54 keV. They are calculated without the U, on the structure and in the magnetic order that r²SCAN+U gave. The coupling is eQVzz, for the ground level's tabulated quadrupole moment Q of +3886 mb (Stone, IAEA, INDC(NDS)-0833, 2021).", "The isomer shift is against NpAl₂, from the density at the nucleus by a straight line that is fitted to the measured shifts of 6 sites. So few sites, of which only one is in a metal, make the known error itself unsure. The one of Np(VI) was missed by 16 mm/s when it was left out of the fit. We haven't compared this nucleus's calculated couplings with measured ones.", "Spin–orbit coupling is left out, which can move the gradients at and beside Tl, In, Np and I. In our tests it moved some heavy elements' by next to nothing, and Bi's in Bi₂Se₃ by over half.", "The gradients are those of the magnetic state, whose order, uneven filling of the orbitals or slight distortion can give a site a gradient or an asymmetry that the structure's symmetry forbids.", "The remaining notes are on the crystal's structure and ground state.", "The ground state's moments on neptunium are the spins alone, without the orbital moments that spin–orbit coupling brings. The real moments on neptunium, and their order, may be quite different, or they may vanish.", "r²SCAN+U can choose the wrong magnetic order, or give one to a crystal that really has none."], "caution": "The crystal's structure or ground state is in some doubt; see the notes after the results.", "structure": {"cell": {"a": 8.619, "c": 22.488}, "sites": [["Tl", "3a", 0, 0, 0], ["Tl", "3a", 0, 0, 0.4879], ["In", "3a", 0, 0, 0.1954], ["Np", "3a", 0, 0, 0.6875], ["I", "9b", 0.0123, 0.3903, 0.4317], ["I", "9b", 0.053, 0.6797, 0.267]], "relaxed_in": "r²SCAN+U (U = 1 eV on Np)", "starting_structure": "a calculated one from the Alexandria database"}, "values": {"sites": {"Np": {"isomer_shift_mm_per_s": 28, "quadrupole_coupling_mm_per_s": null}}}, "ground_state": {"method": "r²SCAN+U", "program": "dft", "energy_above_hull_meV_per_atom": 23, "magnetic_order": "ferromagnetic", "kind_of_order_is_decided_in_this_method": false}, "notes_on_the_results": {"notes": ["At Np the calculation gives a quadrupole coupling eQVzz of −9.36 mm/s, from Vzz = −4.78 along c and η = 0, with Vzz in 10²¹ V/m².", "No quadrupole coupling is given as a value, since the f shell may be partly filled, and this calculation can't be relied on for which of its orbitals are filled.", "No hyperfine field is given, since at Np it usually comes mostly from the 5f electrons' orbital moment, which needs spin–orbit coupling.", "The remaining notes are on the crystal's structure and ground state.", "The magnetic order is undecided, since the lowest states are too close to rank with confidence. The spins lie 8.6 Å or more apart and hardly couple, so they would be paramagnetic at all but the lowest temperatures.", "The gap depends on the order: in r²SCAN+U and on the same k-points, another state, with opposed spins and no net moment, has a gap that is 0.11 eV wider.", "The electrons with a U may settle in several states, and this is the lowest that a search found in this cell."]}, "run_times": {"this_property": ["r²SCAN single point (10 atoms, 25 k-points, spin-polarised): 73 s on 4 vCPUs (Intel Xeon).", "r²SCAN single point (10 atoms, 98 k-points, spin-polarised): 68 s on 16 vCPUs (Intel Xeon).", "r²SCAN single point with electric field gradients (10 atoms, 98 k-points, spin-polarised, 800 eV cutoff): 93 s on 16 vCPUs (Intel Xeon).", "Together these used 48 vCPU-minutes."]}}